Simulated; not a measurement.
{"formula": "GaPSe4", "space_group": "P-42c", "property": "band gap", "method": {"name": "HSE06, without phonons or spin–orbit coupling, but for the values that name the coupling", "program": "dft", "known_error": "In our tests on 150 semiconductors to which it gave 1 to 4 eV, HSE06 missed the measured gap by 0.3 eV on average, and was up to about 1 eV too narrow in ionic ones."}, "values": {"band_gap_eV": 2.32, "gap_type": "indirect", "valence_top_at": "M", "conduction_bottom_at": "Γ", "least_direct_gap_eV": 2.47, "least_direct_gap_at": "Γ", "band_gap_with_spin_orbit_eV": 2.32}, "structure": {"cell": {"a": 6.111, "c": 8.85}, "sites": [["Ga", "2a", 0, 0, 0.25], ["P", "2b", 0.5, 0, 0.25], ["Se", "8n", 0.202, 0.2717, 0.6102]], "relaxed_in": "r²SCAN+rVV10", "starting_structure": "a calculated one, made by putting other elements into a structure from the Materials Project or the Crystallography Open Database and relaxing it with the learned potential PET-OMat"}, "ground_state": {"method": "r²SCAN+rVV10", "program": "dft", "energy_above_hull_meV_per_atom": 13, "band_gap_eV": 1.68, "magnetic_order": "none"}, "notes_on_the_results": {"notes": ["Spin–orbit coupling doesn't change the gap in r²SCAN on this structure, and so is taken not to change HSE06's.", "The remaining notes are on the crystal's structure and ground state.", "The crystal lies 13 meV per atom above another structure of this formula, one built by analogy with a form of GaPS₄, in space group P2_1/c."]}, "run_times": {"this_property": ["HSE06 single point with band energies (12 atoms, 32 k-points, bands at 2 k-points): 36 s on 16 vCPUs (AMD EPYC).", "r²SCAN single point, 2 runs (12 atoms): 12 s (36 k-points) and 20 s (108 k-points) on 4 vCPUs (AMD EPYC).", "r²SCAN single point with band energies, 2 runs (12 atoms, 36 k-points): 19 s (bands at 12 k-points) and 22 s (bands at 42 k-points) on 4 vCPUs (AMD EPYC).", "r²SCAN+SOC single point with band energies (12 atoms, 36 k-points, with a search for the band edges over many further k-points): 48 s on 16 vCPUs (AMD EPYC).", "Together these used 27 vCPU-minutes.", "Of these, the runs added for a study of the band edges with spin–orbit coupling (methods run: r²SCAN, r²SCAN+SOC) used 18 vCPU-minutes.", "A calculation may also rest on runs that weren't added for it."]}}